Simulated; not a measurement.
{"formula": "Mg4Ag3", "space_group": "R-3", "property": "plasma frequency and Fermi velocity", "method": {"name": "r²SCAN", "program": "The DFT code and BoltzTraP2 26.3.1", "known_error": "In our tests on 28 metals, its plasma frequencies missed the measured ones by 13% in the median and were mostly too high, most of all in the magnets Fe and FeSn, at 1.7 and 2.6 times the measured."}, "notes": ["The sums over the Fermi surface are at 300 K, without spin–orbit coupling. The plasma frequency is Drude's, unscreened. All electrons are taken to have one mean free path λ, which isn't calculated. Correlations that make electrons heavier are left out."], "caution": "Some of these results are doubtful; see the notes after them.", "values": {"plasma_frequency_eV": 7.39, "rms_fermi_velocity_1e5_m_per_s": 12.0, "resistivity_times_mean_free_path_1e-16_ohm_m2": 11.2, "lowest_plasma_frequency_eV": 7.36, "highest_plasma_frequency_eV": 7.4, "resistivity_times_mean_free_path_along_best_axis_1e-16_ohm_m2": 11.1, "resistivity_times_mean_free_path_along_worst_axis_1e-16_ohm_m2": 11.4}, "structure": {"cell": {"a": 12.454, "c": 5.78}, "sites": [["Mg", "3a", 0, 0, 0], ["Mg", "3b", 0, 0, 0.5], ["Mg", "18f", 0.0505, 0.2478, 0.1749], ["Ag", "18f", 0.0492, 0.233, 0.6805]], "relaxed_in": "r²SCAN", "starting_structure": "a calculated one from the Alexandria database"}, "ground_state": {"method": "r²SCAN", "program": "dft", "energy_above_hull_meV_per_atom": 6, "magnetic_order": "none"}, "notes_on_the_results": {"notes": ["The plasma frequency is 7.40 eV in the ab plane and 7.36 along c, with a root mean square of 7.39. On their own k-mesh, these sums have 0.27 states per eV and atom at the Fermi level.", "The resistivity times λ is 11.1 × 10⁻¹⁶ Ω m² in the ab plane and 11.4 along c, with a harmonic mean of 11.2.", "A check of the slopes at some points suggests that the interpolation makes the plasma frequency about 4% too low."]}, "run_times": {"this_property": ["r²SCAN single point with band energies, 23 runs (14 atoms, 175 k-points): from 18 s (bands at 62 k-points) to 95 s (bands at 946 k-points) on 16 vCPUs (Intel Xeon), summing to 18 min.", "BoltzTraP2, band interpolation and Boltzmann transport, 5 runs (14 atoms, 5 bands): from 13 s (62 irreducible k-points) to 56 s (2,838 irreducible k-points) on 4 vCPUs (Intel Xeon), summing to 1.9 min.", "BoltzTraP2, band interpolation and Boltzmann transport (14 atoms, 5 bands, 8,912 irreducible k-points): 4.2 min on 32 vCPUs (AMD EPYC).", "Together these used 7.2 vCPU-hours."]}}